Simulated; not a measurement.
{"formula": "AgCu2PdF8", "space_group": "C2/m", "property": "plasma frequency and Fermi velocity", "method": {"name": "r²SCAN+U (U = 3 eV on Cu)", "program": "The DFT code and BoltzTraP2 26.3.1", "known_error": "In our tests on 28 metals, its plasma frequencies missed the measured ones by 13% in the median and were mostly too high, most of all in the magnets Fe and FeSn, at 1.7 and 2.6 times the measured."}, "notes": ["BoltzTraP2 interpolated the bands from 951 irreducible k-points. The sums over the Fermi surface are at 300 K, without spin–orbit coupling. The plasma frequency is Drude's, unscreened. All electrons are taken to have one mean free path λ, which isn't calculated. Correlations that make electrons heavier are left out.", "These figures depend on the U, and this method can leave a real Mott insulator metallic.", "These are the figures of the magnetic order that is given, and can change much with that order.", "The remaining notes are on the crystal's structure and ground state.", "r²SCAN+U can choose the wrong magnetic order, or give one to a crystal that really has none."], "caution": "The crystal's structure or ground state is in some doubt; see the notes after the results.", "structure": {"cell": {"a": 6.781, "b": 6.603, "c": 6.959, "beta": 95.63}, "sites": [["Ag", "2a", 0, 0, 0], ["Cu", "4i", 0.5052, 0, 0.7422], ["Pd", "2c", 0, 0, 0.5], ["F", "4i", 0.3116, 0, 0.5215], ["F", "4i", 0.3111, 0, 0.0287], ["F", "8j", 0.0059, 0.2126, 0.7362]], "relaxed_in": "r²SCAN+U (U = 3 eV on Cu)", "starting_structure": "a calculated one from the Alexandria database"}, "values": {"plasma_frequency_eV": 0.92, "rms_fermi_velocity_1e5_m_per_s": 1.27, "resistivity_times_mean_free_path_1e-16_ohm_m2": 78.8, "lowest_plasma_frequency_eV": 0.2, "highest_plasma_frequency_eV": 1.46, "resistivity_times_mean_free_path_along_best_axis_1e-16_ohm_m2": 33.7, "resistivity_times_mean_free_path_along_worst_axis_1e-16_ohm_m2": null, "spin_polarisation_of_current_percent": 4}, "ground_state": {"method": "r²SCAN+U", "program": "dft", "energy_above_hull_meV_per_atom": 50, "magnetic_order": "ferrimagnetic"}, "notes_on_the_results": {"notes": ["The plasma frequency is 1.46 eV along a, 0.61 along b and 0.20 normal to the ab plane, with a root mean square of 0.92.", "The resistivity times λ is 33.7 × 10⁻¹⁶ Ω m² along a, 132 along b and 1100 normal to the ab plane, with a harmonic mean of 78.8. A product of over 999 isn't given as a value, since it is only rough, and the k-mesh's noise can make it far too low.", "The mean plasma frequency is 0.66 eV for the majority spin and 0.64 eV for the minority spin, which add in squares. In these sums the two spins have 0.16 and 0.10 states per eV and atom, with root-mean-square velocities of 1.17 and 1.41 × 10⁵ m/s. With one relaxation time, the current's spin polarisation is 4%, in favour of the majority spin.", "The remaining notes are on the crystal's structure and ground state.", "The ground state's Fermi level lies about 0.4 eV below a gap of about 1.4 eV, with 1 hole between them for every 12 atoms.", "The crystal comes out as a metal with its U, which suits insulators: a U favours moments, and an order of charges or orbitals that would open a gap can be missed."]}, "run_times": {"this_property": ["r²SCAN+U single point with band energies, 6 runs (12 atoms, 576 k-points, spin-polarised): from 38 s (bands at 141 k-points) to 55 s (bands at 372 k-points) on 16 vCPUs (AMD EPYC), summing to 4.7 min.", "BoltzTraP2, band interpolation and Boltzmann transport, 3 runs (12 atoms, 3 bands): from 3 s (141 irreducible k-points) to 4 s (951 irreducible k-points) on 4 vCPUs (AMD EPYC), summing to 10 s.", "Together these used 76 vCPU-minutes."]}}